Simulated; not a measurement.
{"formula": "K3Na2AuP2", "space_group": "P6_3/mmc", "property": "relaxed structure and formation energy", "method": {"name": "r²SCAN+rVV10", "program": "dft"}, "notes": ["A learned potential took the relaxation's first steps, and DFT finished it. No distortion of lower symmetry was looked for, except any that an order of spins or orbitals brings, so the crystal may be unstable against one.", "The values with spin–orbit coupling rest on a further run, with no atom moved. All the others leave it out.", "The hull is built from a list of measured and predicted phases of these elements, in the same method. Most of those were relaxed by a learned potential and then loosely by DFT, which in a few left the potential's cell as it was.", "In our tests the cohesive energies of 22 transition metals missed by 0.4 eV per atom on average, and a compound carries its elements' errors in proportion.", "A label such as K1 counts that element's sites, in the structure's order.", "The formation energy is relative to bcc K, bcc Na, fcc Au and black P (measured enthalpies usually start from red P or else from white P, which lies higher).", "Our list of phases has no other structure of this formula, so none was compared."], "caution": "Some of these results are doubtful; see the notes after them.", "structure": {"cell": {"a": 5.271, "c": 18.795}, "sites": [["K", "2c", "1/3", "2/3", 0.25], ["K", "4f", "1/3", "2/3", 0.0497], ["Na", "4e", 0, 0, 0.1445], ["Au", "2d", "1/3", "2/3", 0.75], ["P", "4f", "1/3", "2/3", 0.6237]], "relaxed_in": "r²SCAN+rVV10", "before_relaxation": {"source": "a calculated one, made by putting other elements into a structure from the Materials Project or the Crystallography Open Database and relaxing it with the learned potential PET-OMat", "space_group": "P6_3/mmc", "cell": {"a": 5.373, "c": 18.937}, "sites": [["K", "2c", "1/3", "2/3", 0.25], ["K", "4f", "1/3", "2/3", 0.051], ["Na", "4e", 0, 0, 0.1437], ["Au", "2d", "1/3", "2/3", 0.75], ["P", "4f", "1/3", "2/3", 0.6237]]}}, "values": {"formation_energy_eV_per_atom": -0.493, "energy_above_hull_meV_per_atom": 18, "cohesive_energy_eV_per_atom": 2.49, "band_gap_eV": 0.94, "gap_is_direct": true, "least_direct_gap_eV": 0.94, "density_g_per_cm3": 3.1, "volume_Å3_per_atom": 28.26, "magnetic_order": "none", "formation_energy_with_spin_orbit_eV_per_atom": -0.493, "band_gap_with_spin_orbit_eV": 0.88, "least_direct_gap_with_spin_orbit_eV": 0.88, "dimensions_of_bonding": 3, "is_polar": false, "nearest_neighbours_Å": {"Au–P": 2.37, "K–Au": 3.04, "Na–P": 3.07, "K–P": 3.26}, "neighbours": {"K1": "3 Au at 3.04 Å, 6 Na at 3.63 Å and 2 K at 3.76 Å", "K2": "4 P (1 at 3.26 and 3 at 3.35 Å), 3 Na at 3.53 Å and 4 K (3 at 3.57 and 1 at 3.76 Å) [KP₄ tetrahedron, angles 104 to 115°]", "Na": "3 P at 3.07 Å, 6 K (3 at 3.53 and 3 at 3.63 Å) and 3 Au at 3.63 Å", "Au": "2 P at 2.37 Å (180° apart) and 3 K at 3.04 Å", "P": "1 Au at 2.37 Å, 3 Na at 3.07 Å and 4 K (1 at 3.26 and 3 at 3.35 Å) [PAuNa₃K₄ cube]"}, "shortest_distances_of_other_pairs_Å": {"Na–Na": 3.96}, "lowest_mixture_of_other_formulas": [{"formula": "Na3P", "space_group": "P6_3/mmc", "share_of_atoms": 0.333, "formation_energy_eV_per_atom": -0.464, "structure_is_from": "the Materials Project"}, {"formula": "K5AuP2", "space_group": "P6_3/mmc", "share_of_atoms": 0.333, "formation_energy_eV_per_atom": -0.489, "structure_is_from": "the Materials Project"}, {"formula": "K2AuP", "space_group": "Cmcm", "share_of_atoms": 0.333, "formation_energy_eV_per_atom": -0.578, "structure_is_from": "the Materials Project"}], "energy_above_that_mixture_meV_per_atom": 18}, "notes_on_the_results": {"notes": ["Through its 3 P, Na shares corners with 6 Na (Na–P–Na 118°). That count leaves out K and Au.", "No moments survive from a start with parallel spins.", "The band gap is direct, at Γ.", "At its size, the gap in r²SCAN+rVV10 is typically 20 to 40% too narrow, by our tests, and can be under half the real one."], "on_the_method": {"known_error": "On compounds with a large volume per atom in our tests, it missed measured formation enthalpies by 0.06 eV per atom and volumes by 1.7% on average. Its competing phases and elements may have used any of our builds. Put on one zero, their energies agreed within 0.13 meV per atom in nine of ten, but about one magnetic run in fifty ended in another state."}}, "run_times": {"relaxation_and_ground_state": ["The learned potential PET-MAD, first guess at the structure, which DFT may not use (16 atoms): 13 s on 4 vCPUs (AMD EPYC).", "r²SCAN+rVV10 single point, 4 runs (16 atoms): from 22 s (50 k-points) to 41 s (50 k-points, spin-polarised) on 4 vCPUs (Intel Xeon), summing to 2.0 min.", "r²SCAN+rVV10 relaxation (16 atoms, 72 k-points, 5 steps): 22 s on 16 vCPUs (Intel Xeon).", "r²SCAN+rVV10 single point with band energies (16 atoms, 72 k-points, bands at 46 k-points): 20 s on 16 vCPUs (Intel Xeon).", "r²SCAN+rVV10 single point with band energies (16 atoms, 72 k-points, bands at 3 k-points): 25 s on 4 vCPUs (Intel Xeon).", "r²SCAN+rVV10+SOC single point with band energies (16 atoms, 50 k-points, bands at 9 k-points): 45 s on 16 vCPUs (Intel Xeon).", "Together these used 34 vCPU-minutes."]}}